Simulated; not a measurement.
{"formula": "Pb4Zr3TiO12", "space_group": "P1", "property": "elastic stiffness", "method": {"name": "r²SCAN, from the stresses under strains of about 1% with the atoms relaxed, at 0 K", "program": "dft", "known_error": "In our tests of r²SCAN on semiconductors and insulators without moments, the bulk modulus was typically 6% from the measured one (167 crystals), and the shear modulus 4%, mostly too high (57)."}, "notes": ["The constants are the independent ones, in Voigt's notation, with x along a and y in the plane of a and b.", "The first three moduli are a polycrystal's, as Hill's means of Reuss's and Voigt's bounds, and they give the sound speeds and the Debye temperature. The hydrostatic bulk modulus is a single crystal's, in the limit of zero pressure. The minimum conductivity is Cahill's estimate of what vibrations alone would carry in the same solid fully disordered, at high temperature, and isn't the crystal's.", "An elastically stable crystal can still have unstable vibrations.", "The values leave out spin–orbit coupling.", "The remaining notes are on the crystal's structure and ground state.", "In a wide-gap oxide of Ti, V, Nb, Ta, Mo or W, the gap in r²SCAN is typically 0 to 15% below the measured edge of absorption, by our tests.", "With spin–orbit coupling a gap in r²SCAN is usually too narrow, so it needn't be nearer the real one than the gap without."], "caution": "Some of these results are doubtful; see the notes after them.", "values": {"bulk_modulus_GPa": 85.8, "shear_modulus_GPa": 36.0, "young_modulus_GPa": 94.7, "poisson_ratio": 0.32, "elastically_stable": true, "elastic_constants_GPa": {"C11": 198, "C12": 43.4, "C13": 58.2, "C22": 130, "C23": 39.6, "C33": 200, "C44": 34.0, "C55": 37.6, "C66": 39.9, "C14": 25.7, "C15": 9.8, "C16": -8.7, "C24": -9.6, "C25": -0.6, "C26": -1.6, "C34": 24.0, "C35": 0.8, "C36": -0.9, "C45": 1.0, "C46": -1.8, "C56": 29.5}, "density_g_per_cm3": 7.92, "hydrostatic_bulk_modulus_GPa": 81.6, "bulk_modulus_bounds_GPa": [81.6, 90.0], "shear_modulus_bounds_GPa": [23.9, 48.1], "universal_anisotropy_index": 5.2, "bulk_over_shear_modulus": 2.38, "young_moduli_along_x_y_z_GPa": [142, 105, 163], "linear_compressibilities_along_x_y_z_per_TPa": [3.73, 5.22, 3.32], "longitudinal_sound_speed_km_per_s": 4.11, "transverse_sound_speed_km_per_s": 2.13, "mean_sound_speed_km_per_s": 2.39, "debye_temperature_K": 294, "minimum_lattice_thermal_conductivity_W_per_m_K": 0.8}, "structure": {"cell": {"a": 5.81, "b": 5.876, "c": 10.075, "alpha": 73.4, "beta": 90.15, "gamma": 60.12}, "sites": [["Pb", "1a", 0, 0, 0], ["Pb", "1a", 0.2376, 0.5019, 0.7444], ["Pb", "1a", 0.4798, 0.0087, 0.476], ["Pb", "1a", 0.7277, 0.5178, 0.2364], ["Zr", "1a", 0.1369, 0.6946, 0.3721], ["Zr", "1a", 0.6442, 0.6903, 0.8777], ["Zr", "1a", 0.892, 0.1885, 0.6255], ["Ti", "1a", 0.3901, 0.1994, 0.1219], ["O", "1a", 0.0122, 0.8871, 0.5159], ["O", "1a", 0.0321, 0.3847, 0.0228], ["O", "1a", 0.0361, 0.3901, 0.4848], ["O", "1a", 0.2971, 0.8864, 0.7402], ["O", "1a", 0.3059, 0.9024, 0.2602], ["O", "1a", 0.3111, 0.3876, 0.2541], ["O", "1a", 0.5038, 0.9061, 0.0148], ["O", "1a", 0.5144, 0.39, 0.5116], ["O", "1a", 0.5263, 0.3901, -0.0004], ["O", "1a", 0.7748, 0.9036, 0.2382], ["O", "1a", 0.8227, 0.8853, 0.7706], ["O", "1a", 0.82, 0.3858, 0.7708]], "relaxed_in": "r²SCAN", "starting_structure": "a calculated one from the Materials Project"}, "ground_state": {"method": "r²SCAN", "program": "dft", "energy_above_hull_meV_per_atom": 35, "magnetic_order": "none"}, "notes_on_the_results": {"notes": ["The crystal is so anisotropic that its polycrystal's shear modulus, and what follows from that, is only a rough guide."]}, "run_times": {"this_property": ["r²SCAN relaxation in a fixed cell for the elastic constants, 13 runs (20 atoms, 75 k-points): from 25 s (3 steps) to 57 s (7 steps) on 16 vCPUs (AMD EPYC), summing to 10 min."]}}